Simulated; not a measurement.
{"formula": "BAs", "crystal": "BAs", "space_group": "F-43m", "property": "how much a point defect lowers the lattice thermal conductivity", "of": {"defect": "Fe on B's site", "site": "4a (0, 0, 0)", "charge": -1, "unpaired_electrons": 4, "guest's_distance_from_that_site_in_r²SCAN_Å": 0.0, "masses_amu": {"Fe": 55.8, "B": 10.8}, "1e20_per_cm3_as_percent_of_the_atoms": 0.14}, "series": ["Defects on B's site in BAs, at a charge of −1, as scatterers of heat", "Fe on B's site in BAs, at each charge, as a scatterer of heat", "Fe on B's site in different crystals, at a charge of −1, as a scatterer of heat"], "method": {"programs": "VASP 6.6.1 for the forces, phono3py 4.13 for three-phonon scattering and the Boltzmann equation, FourPhonon 1.3 for four-phonon scattering, and our own scripts for the sum over the three lowest branches, isotope scattering (by Tamura's formula), relaxations, force constants and T-matrix", "steps": ["The defect's spin and starting structure were taken from a separate search of ours in VASP, among several structures.", "It was relaxed in r²SCAN in supercells of 64 and 216 sites, and from r²SCAN's structure in HSE06 and in PBEsol in 64, each at that method's own lattice constants, in a uniform background charge, with its spin held. Since one k-point can distort a defect in the small supercell, r²SCAN relaxed it there with 4 symmetric ones, and the force that one alone then leaves was taken out of the other two methods' relaxations. Its distances and stretching constants are given for the large supercell in r²SCAN, and for the small one in the other two. ", "In each of those, force constants were calculated for the guest and its first neighbours, and for any far-moved or spin-bearing atoms and their neighbours, by moves of ±0.02 Å, with symmetry used for equivalent atoms. In r²SCAN's small supercell that was done for the nearest 17 atoms, out to about the second neighbours, and every method takes the outer ones' part from there. HSE06 and PBEsol take the change from the small supercell to the large one from r²SCAN. Further out, to about 9 Å, the change in the force constants comes from the defect's strain and the pure crystal's third-order constants.", "Each phonon's rate of scattering is the T-matrix's, which holds to all orders for one defect in an endless crystal (after Mingo and others, 2010). It's averaged over the defect's orientations, multiplied by the concentration, and added to the phonon's other rates. A rate that is given for a frequency is a weighted mean over the phonons within about 12% of it, each scaled to it as the fourth power (or within about 20% and as the square, for the pure crystal's). So near a sharp resonance it can be far from the rate at that very frequency. Mass and bonds interfere, so their separate parts don't add up to the whole. A resonance here is a frequency at which one scattering channel's phase shift rises through an odd multiple of π/2, where that channel scatters as strongly as it can. It may be sharp or very broad, and is counted only if the shift goes on by at least 0.1π before it falls back. The shifts are found with the crystal's spectrum smoothed over about 0.2% of its highest frequency, so a resonance that needs a sharper feature of that spectrum, such as a flat band's edge, isn't counted. In 200 tests on coarser grids of frequencies and wavevectors, 96% gave the same result within 3%. In the others the lowest resonance moved by up to 60%, or was found on only one grid.", "The pure crystal was relaxed in each method, at 0 K and with no thermal expansion. HSE06's was relaxed in r²SCAN with the hybrid's change in the forces and stress added, as found in a supercell of 64 atoms.", "Its harmonic force constants come from moving each atom by ±0.02 Å, in r²SCAN in a supercell of 216 atoms. HSE06's and PBEsol's are those, plus the method's own difference from r²SCAN in 64 atoms. Each supercell has one k-point, away from Γ, and a cutoff of 420 eV. The dipoles' long-range part has VASP's Born charges in PBEsol, and the electronic permittivity in r²SCAN from our DFT code.", "Its third- and fourth-order constants were fitted to the forces in small, randomly shaken supercells, in r²SCAN and in PBEsol. HSE06 has no fit of its own. It takes r²SCAN's, with the third order multiplied by 1.04, the ratio of the two methods' cubic forces in one shaken supercell.", "The conductivity is the lattice's alone, with three-phonon, four-phonon and natural isotope scattering, and is a mean over directions unless one is named. Relaxation times were summed over a mesh of 29,791 wavevectors, except in the three lowest branches, which our own script summed over 6,000 distinct ones that crowd towards Γ. There the three- and four-phonon rates are interpolated, with the three-phonon ones near Γ calculated on meshes two and four times as fine. For longer waves than were calculated, both are taken to fall as the square of the frequency. What the full solution of the Boltzmann equation adds to the relaxation times' result was taken from a mesh of 9,261 wavevectors, and the tunnelling between branches was added."], "known_error": "This method missed our pass mark against measurements at 300 K. For 11 impurities that give few free carriers, r²SCAN's added thermal resistivity is typically off by a factor of 1.6, either way, where the mark was 1.5. The worst three are off by 2.5 to 3, and the conductivity itself typically by 22%. Of 21 pairs of their samples that differ clearly, 15 are in the right order. A twelfth impurity gave no result. It's much worse for dopants that give free carriers. For five in Si, 3C-SiC and GaN, the measured added resistivity is typically four times r²SCAN's, and can be far more, probably because the carriers' own scattering is left out. So these values aren't those of a crystal with that many free carriers. The change in the force constants is cut off beyond the nearest atoms, in every method alike. Against r²SCAN's own forces for a frozen sound wave, on ten dopants, that put the bonds' part of the scattering off by about 10% in the middle of the acoustic band, and by a typical factor of 1.5 (2.7 at worst) at the lowest frequencies tested, either way. Against published calculations of 12 defects, r²SCAN's added resistivity is within 40% for nine. For three shallow dopants it's about two to four times smaller than theirs, which we haven't explained."}, "results": {"r²SCAN": {"mean_conductivity_at_300_K_without_free_carriers_W_per_m_K": {"pure": 1450, "1e17 per cm³": 1410, "1e18 per cm³": 1140, "1e19 per cm³": 484, "1e20 per cm³": 127, "1e21 per cm³": 39.6}, "defects_per_cm3_that_lower_it_by": {"a tenth": 4e+17, "half": 4.4e+18}, "with_1e20_defects_per_cm3": {"fall_at_300_K_percent": 91, "added_thermal_resistivity_at_300_K_m_K_per_kW": 7.2, "conductivity_at_300_K_with_part_of_the_scattering_W_per_m_K": {"the change of mass alone": 316, "the change of the bonds alone": 141}, "other_conductivities_W_per_m_K": {"at 200 K": {"pure": 2620, "with_defects": 168}, "at 400 K": {"pure": 882, "with_defects": 108}, "at 600 K": {"pure": 435, "with_defects": 86.4}, "with boundaries that limit free paths to 20 nm, at 300 K": {"pure": 24.7, "with_defects": 17.5}, "with boundaries that limit free paths to 100 nm, at 300 K": {"pure": 111, "with_defects": 43.1}, "with boundaries that limit free paths to 1000 nm, at 300 K": {"pure": 617, "with_defects": 78.3}}, "below_which_half_of_the_heat_is_carried_by_relaxation_times_at_300_K": {"frequency_THz": {"pure": 5.7}, "free_path_nm": {"pure": 870}}, "mean_scattering_rates_of_phonons_at_300_K_per_ns": {"1.5 THz": {"by_the_defects": 0.64, "by_their_mass_alone": 0.089, "by_their_bonds_alone": 0.5, "in_the_pure_crystal": 3.8}, "2 THz": {"by_the_defects": 2.6, "by_their_mass_alone": 0.32, "by_their_bonds_alone": 1.8, "in_the_pure_crystal": 7.9}, "3 THz": {"by_the_defects": 98, "by_their_mass_alone": 2.4, "by_their_bonds_alone": 16, "in_the_pure_crystal": 8.1}, "4 THz": {"by_the_defects": 110, "by_their_mass_alone": 17, "by_their_bonds_alone": 150, "in_the_pure_crystal": 4.7}, "6 THz": {"by_the_defects": 71, "by_their_mass_alone": 16, "by_their_bonds_alone": 69, "in_the_pure_crystal": 3.8}, "8 THz": {"by_the_defects": 51, "by_their_mass_alone": 7.3, "by_their_bonds_alone": 46, "in_the_pure_crystal": 9.2}}}, "lowest_resonance": {"frequency_THz": 3.3}, "the_guest's_neighbours": [{"to": "4 As", "distance_Å": 2.26, "stretching_constant_eV_per_Å2": 11.6}], "B's_neighbours_in_the_pure_crystal": [{"to": "4 As", "distance_Å": 2.07, "stretching_constant_eV_per_Å2": 8.2}], "principal_stiffnesses_against_moving_that_atom_alone_eV_per_Å2": {"Fe": [16.1, 16.8, 16.8], "B in the pure crystal": [16.8, 16.8, 16.8]}}, "HSE06": {"mean_conductivity_at_300_K_without_free_carriers_W_per_m_K": {"pure": 1620, "1e17 per cm³": 1570, "1e18 per cm³": 1240, "1e19 per cm³": 495, "1e20 per cm³": 126, "1e21 per cm³": 38.1}, "defects_per_cm3_that_lower_it_by": {"a tenth": 3.5e+17, "half": 3.8e+18}, "with_1e20_defects_per_cm3": {"fall_at_300_K_percent": 92, "added_thermal_resistivity_at_300_K_m_K_per_kW": 7.3, "conductivity_at_300_K_with_part_of_the_scattering_W_per_m_K": {"the change of mass alone": 338, "the change of the bonds alone": 138}, "other_conductivities_W_per_m_K": {"at 200 K": {"pure": 2810, "with_defects": 168}, "at 400 K": {"pure": 1010, "with_defects": 107}, "at 600 K": {"pure": 505, "with_defects": 87.1}, "with boundaries that limit free paths to 20 nm, at 300 K": {"pure": 25.3, "with_defects": 17.5}, "with boundaries that limit free paths to 100 nm, at 300 K": {"pure": 114, "with_defects": 42.5}, "with boundaries that limit free paths to 1000 nm, at 300 K": {"pure": 657, "with_defects": 76.4}}, "below_which_half_of_the_heat_is_carried_by_relaxation_times_at_300_K": {"frequency_THz": {"pure": 5.8}, "free_path_nm": {"pure": 960}}, "mean_scattering_rates_of_phonons_at_300_K_per_ns": {"1.5 THz": {"by_the_defects": 0.75, "by_their_mass_alone": 0.085, "by_their_bonds_alone": 0.61, "in_the_pure_crystal": 3.2}, "2 THz": {"by_the_defects": 3.1, "by_their_mass_alone": 0.3, "by_their_bonds_alone": 2.2, "in_the_pure_crystal": 6.8}, "3 THz": {"by_the_defects": 130, "by_their_mass_alone": 2.3, "by_their_bonds_alone": 20, "in_the_pure_crystal": 7.6}, "4 THz": {"by_the_defects": 110, "by_their_mass_alone": 16, "by_their_bonds_alone": 170, "in_the_pure_crystal": 4.7}, "6 THz": {"by_the_defects": 79, "by_their_mass_alone": 17, "by_their_bonds_alone": 77, "in_the_pure_crystal": 3.5}, "8 THz": {"by_the_defects": 56, "by_their_mass_alone": 7.3, "by_their_bonds_alone": 52, "in_the_pure_crystal": 8.4}}}, "lowest_resonance": {"frequency_THz": 3.2}, "the_guest's_neighbours": [{"to": "4 As", "distance_Å": 2.27, "stretching_constant_eV_per_Å2": 12.4}], "B's_neighbours_in_the_pure_crystal": [{"to": "4 As", "distance_Å": 2.06, "stretching_constant_eV_per_Å2": 8.9}], "principal_stiffnesses_against_moving_that_atom_alone_eV_per_Å2": {"Fe": [16.2, 16.9, 17.0], "B in the pure crystal": [17.8, 17.8, 17.8]}}, "PBEsol": {"no_result": "Relaxed in PBEsol, in the small supercell, its highest filled level lies only 0.06 eV below the lowest empty one of that spin. Its vibrations would then mix those levels, which force constants don't describe."}}, "agreement": "At 300 K, 1e20 of these defects per cm³ lower the mean conductivity by 91% in r²SCAN and 92% in HSE06. So the methods agree closely on the added resistivity, whose largest value is 1.02 times the smallest. Beside that of the B that it replaces, the guest's mean stiffness is 1% lower in r²SCAN and 6% lower in HSE06. In r²SCAN and HSE06 the change of the bonds alone scatters more than that of mass. The lowest resonance is at 3.3 THz in r²SCAN and 3.2 THz in HSE06.", "structure": {"host": {"cell_in_Å": {"r²SCAN": {"a": 4.787}, "HSE06": {"a": 4.768}, "PBEsol": {"a": 4.778}}, "sites_in_r²SCAN": [["B", "4a", 0.0, 0.0, 0.0], ["As", "4c", 0.25, 0.25, 0.25]], "starting_structure": "a measured one from the Crystallography Open Database"}, "the_guest's_place_in_r²SCAN_as_fractions_of_the_cell": [0.0, 0.001, 0.0], "nearby_atoms_in_r²SCAN_in_Å_from_the_guest_with_x_along_a_and_y_in_the_plane_of_a_and_b": [["Fe", 0.0, 0.0, 0.0], ["As", 1.3, 1.31, 1.3], ["As", -1.3, -1.32, 1.3], ["As", -1.3, 1.31, -1.3], ["As", 1.3, -1.32, -1.3], ["B", -2.43, 0.01, -2.42], ["B", 2.42, 0.01, 2.43], ["B", 2.42, -0.02, -2.42], ["B", -2.43, -0.02, 2.43], ["B", 2.43, 2.44, 0.02], ["B", -0.02, 2.44, -2.43], ["B", -2.43, 2.44, -0.02], ["B", 0.02, 2.44, 2.43], ["B", -2.43, -2.44, 0.02], ["B", -0.02, -2.44, 2.43], ["B", 2.43, -2.44, -0.02], ["B", 0.02, -2.44, -2.43]]}, "notes": {"on all the methods": ["These values are for this defect alone, spread at random, with no clusters or precipitates. The higher concentrations may be far more than the crystal can dissolve.", "A charged defect comes with free carriers or with other defects that balance its charge, and their own scattering is left out, as is any heat that carriers conduct. For a shallow dopant, the free carriers can scatter more than the dopant does.", "Scattering by the defect's spin, or by its hopping between equivalent distortions, is left out.", "In r²SCAN the defect has less symmetry in the small supercell than in the large one. So where HSE06 and PBEsol split neighbours or stiffnesses that are alike in r²SCAN, that's probably their small supercell's doing.", "Spin–orbit coupling is left out.", "In r²SCAN, the added resistivity at 1e20 per cm³ changes by 4.5% without the finest mesh of wavevectors, by relaxation times, and by 1.1% if the second neighbours' own force constants come from the strain alone.", "In the small supercell, one k-point leaves a force of up to 0.16 eV/Å in r²SCAN on the structure that was relaxed with several. So the defect feels its periodic images strongly there, and the other methods' differences from r²SCAN are less sure.", "The pure crystal's own force constants and scattering rates were calculated once beforehand, in 80 core-hours, which the runs below leave out.", "VASP prints its BRMIX warning once in a charged cell's first, rough run, since that starts from neutral atoms' density. That one is harmless."], "on HSE06": ["Left free, it lost some of the symmetry of r²SCAN's structure in the small supercell, but gained only 4 meV by that. The single k-point lacks that symmetry too and is the likely cause, so it was relaxed again with the symmetry held, and that is the structure used."]}, "run_times": ["r²SCAN relaxation in VASP, 2 runs (64 to 216 atoms): 495 to 818 s each on 32 vCPUs (AMD EPYC, Intel Xeon).", "r²SCAN relaxation in VASP (64 atoms): 100 s on 16 vCPUs (Intel Xeon).", "r²SCAN force constants in VASP (64 atoms): 1,570 s on 16 vCPUs (Intel Xeon).", "the change in the force constants, and the supercell's stability, 6 runs: 1 to 2 s each on 4 vCPUs (AMD EPYC, Intel Xeon).", "r²SCAN force constants in VASP, 2 runs (216 atoms): 1,394 to 1,823 s each on 32 vCPUs (Intel Xeon).", "the change in the force constants, matched between the supercells, 2 runs: 1 to 2 s each on 4 vCPUs (AMD EPYC, Intel Xeon).", "the T-matrix, and the Boltzmann equation in phono3py, 2 runs: 377 to 450 s each on 16 vCPUs (AMD EPYC).", "the scattering's phase shifts, for any resonances, 2 runs: 91 to 118 s each on 16 vCPUs (AMD EPYC, Intel Xeon).", "HSE06 relaxation in VASP, 2 runs (64 atoms): 2,581 to 3,459 s each on 16 vCPUs (AMD EPYC).", "HSE06 single point, with the orbitals' phases, in VASP (64 atoms): 1,595 s on 16 vCPUs (AMD EPYC).", "HSE06 force constants in VASP, 2 runs (64 atoms): 6,876 to 12,020 s each on 16 vCPUs (AMD EPYC).", "PBEsol relaxation in VASP, 2 runs (64 atoms): 106 to 114 s each on 16 vCPUs (AMD EPYC, Intel Xeon)."]}